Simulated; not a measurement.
{"formula": "ZnWO4", "space_group": "P2/c", "property": "the band gap in LAK, TASK, mTASK or HLE17, semilocal stand-ins for a hybrid", "method": {"name": "a meta-GGA made for gaps, starting from the crystal as relaxed in r²SCAN", "program": "VASP 6.6.1", "settings": {"functional": "LAK"}, "run_in": "LAK", "in_general": "Each meta-GGA is self-consistent on the ground state's structure and magnetic order, without spin–orbit coupling. In our tests against measured gaps, mean errors for s–p semiconductors and wide-gap insulators were: TASK +0.1 and −0.5 eV, mTASK +0.4 and +0.5, LAK −0.2 and −2.4, HLE17 −0.3 and −1.7, and r²SCAN −0.6 and −2.5. All were low for oxides with empty d shells, and TASK averaged −0.7 in oxides and fluorides. VASP gives the levels, and our own scripts find the band edges. Any check in GPAW calls Libxc through a wrapper of our own for LAK and HLE17, and makes some of its PAW files afresh."}, "structure": {"cell": {"a": 4.675, "b": 5.725, "c": 4.912, "beta": 90.57}, "sites": [["Zn", "2e", 0, 0.1797, 0.25], ["W", "2f", 0.5, 0.683, 0.25], ["O", "4g", 0.2438, 0.124, 0.5969], ["O", "4g", 0.2832, 0.394, 0.0635]], "relaxed_in": "r²SCAN", "starting_structure": "a measured one from the Crystallography Open Database"}, "values": {"band_gap_in_LAK_in_eV": 3.5, "excess_of_the_least_direct_gap_over_the_band_gap_in_LAK_in_eV": 0.05}, "notes_on_the_results": {"notes": ["Band gap in LAK, by VASP, on the structure that r²SCAN gave: 3.50 eV, indirect, from a point near k = (0.01, 0.17, 0.28) to the zone-boundary point k = (0, 0.5, 0). The least direct gap is 3.55 eV, at the zone-boundary point k = (0, 0.5, 0). Here k is in the reciprocal axes of the conventional cell.", "Band gap in r²SCAN itself, by our DFT code in the ground state: 3.29 eV, indirect, from a point near k = (0.01, 0.17, 0.28) to the zone-boundary point k = (0, 0.5, 0)."]}, "run_times": {"this_calculation": ["VASP, LAK ground state and band-edge search (12 atoms, 72 k-points): 5.1 min on 16 vCPUs (AMD EPYC)."]}}